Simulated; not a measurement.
{"material": "amorphous SiO₂/largely crystalline HfO₂ with an oxide layer of 75% P and 25% Po", "family": "dipole layers between amorphous silica and largely crystalline hafnia", "design": {"dopant": "P", "codopant": "Po", "share": 25}, "added_cations_1e14_per_cm2": {"P": 5.44, "Po": 1.81}, "method": "Learned potentials made this structure. NEP89 quenched the two films, and PET-MAD relaxed them, and then, with every mass set to 25 u, melted the middle of the stack at 5000 K, held it at 3200 K for 4.5 ps, cooled it to 1400 K in 9 ps and then to 100 K, and relaxed it. r²SCAN at 500 eV (PAW, Γ point, dipole correction) then relaxed it for up to 12 steps, towards 0.12 eV/Å. Atoms tagged 0 stayed where the potentials put them, and those tagged 2 moved as one body. The undoped stacks' and crystalline oxides' values were calculated beforehand in the DFT code, with the same PAW files. A threshold shift is the vacuum step of a blank, which is the same stack with a layer of HfO₂, less this stack's. In trials with P alone, no chain of bonds joined the silica to the hafnia in 3 of 16 cells. The shift of such a cell is that of two separate faces with the oxide between them, and not of a bonded gate stack.", "check_against_measurements": "This method missed its check: for six elements, differences between mean shifts were 0.32 V off, where 0.25 was allowed and predicting no change gives 0.44. That supports a large change's direction, and not its size. The other quantities are unchecked. No measured shift was compared for P. No measured shift was compared for Po.", "limits": "There is no silicon channel, gate metal or fixed charge, and the layer was put at the interface by hand. The potentials have no explicit long-range electrostatics. PET-MAD's energies favour large dipoles more than r²SCAN's do, so it probably exaggerates differences between layers. The slab's free faces can set its gap. The melt's height is fixed by an assumed volume for each oxide, which the added thickness mostly repeats.", "note": "This is one small glass. Its step scatters from glass to glass by 0.6 to 1.2 V, depending on the layer, so only the mean of many is a prediction. A state's shares are as the DFT code divides it among the atoms, and another division would give other shares.", "zero_of_the_shifts": "The blank only adds HfO₂ to HfO₂, which should shift nothing, yet its vacuum step lies 0.26 ± 0.05 V from that of the stack with no layer, for an unknown cause. So the zero of these shifts is unsure by about that much, and those from the blank were mostly more negative than the measured ones.", "threshold_shift_of_all_cells_V": {"mean": -1.216, "standard_error": 0.086, "cells": 121, "mean_from_the_stack_with_no_layer": -0.967}, "r2SCAN": {"vacuum_step_hafnia_less_silica_eV": -1.113, "slab_gap_eV": 2.553, "highest_filled_state_shares": {"O": 0.95, "Si": 0.0, "Hf": 0.05, "P": 0.0, "Po": 0.0}, "lowest_empty_state_shares": {"O": 0.46, "Si": 0.03, "Hf": 0.02, "P": 0.0, "Po": 0.49}, "threshold_shift_V": -0.505, "largest_force_left_eV_per_angstrom": 0.314, "dopants": {"P": {"effective_coordination_number": 3.98, "oxygen_bond_angstrom": 1.534, "share_of_its_oxygens_on_Si": 0.12, "share_of_its_oxygens_on_Hf": 0.79}, "Po": {"effective_coordination_number": 3.52, "oxygen_bond_angstrom": 2.064, "share_of_its_oxygens_on_Si": 0.62, "share_of_its_oxygens_on_Hf": 0.12}}, "Si_O_Si_bridges": 44, "oxygens_on_one_Si": 8, "O_O_bonds": 0}, "structure_from_the_learned_potentials": {"cell_angstrom": [10.5, 10.5, 30.0], "elements": "O O O O Si O Si O O O O O Si O O Si Si Si O Si Si O O O Si O Si O O Si O O O Si O O O O O Si Si O O Si O O O O O Si Si O O O O O O Si Si O Si O O O Si Si O O Si O O Si O O Hf Hf O O O O O O O O O Hf Hf O Hf O Hf Hf Hf Hf O O Hf O Hf O O O O O O O O Hf Hf O Hf Hf Hf O O O Hf O O O O O O Hf O Hf O O O O O O Hf Hf O O O Hf O O O O Hf Hf P O P Po O O O P O P P O O O O O O O O O O P O O O Po O", "tags": "101100001101111010111001000011101101111100010001011101000000111001010010112112121122211212111222212212111212222211222221211211111212212111122212111111111111111111111111111", "positions_angstrom": [[2.36, 7.506, 10.072], [8.443, 6.073, 7.753], [5.917, 6.065, 12.983], [5.455, 0.336, 12.08], [9.724, 2.888, 8.234], [2.887, 0.908, 7.939], [4.263, 3.494, 6.907], [10.034, 6.24, 5.743], [0.767, 9.438, 9.987], [8.507, 0.632, 16.481], [4.219, 4.968, 6.24], [9.323, 6.3, 10.406], [3.569, 1.795, 9.167], [4.629, 6.312, 10.627], [0.393, 7.735, 11.867], [7.697, 0.242, 5.764], [0.0, 2.871, 12.644], [8.454, 5.959, 6.12], [6.927, 1.952, 10.819], [2.646, 3.805, 11.171], [4.464, 5.927, 12.231], [3.634, 6.554, 8.102], [2.22, 6.694, 5.937], [9.121, 3.106, 11.837], [1.938, 1.7, 6.852], [7.77, 4.581, 5.53], [6.352, 8.117, 6.024], [4.83, 7.526, 5.88], [7.715, 4.295, 9.858], [6.039, 0.614, 10.59], [0.624, 5.504, 15.415], [3.028, 2.708, 6.151], [8.911, 8.762, 8.883], [8.802, 5.357, 9.2], [8.655, 2.882, 7.047], [9.134, 2.022, 9.464], [3.394, 6.895, 12.943], [1.258, 3.6, 11.981], [2.844, 2.311, 10.527], [8.201, 2.855, 10.52], [7.491, 9.409, 8.407], [9.236, 10.458, 5.321], [0.541, 7.594, 7.838], [1.546, 8.479, 11.022], [6.641, 9.567, 5.292], [3.904, 3.24, 8.499], [10.012, 4.357, 8.869], [6.838, 9.93, 9.813], [6.643, 8.289, 7.607], [3.314, 6.291, 9.665], [6.93, 7.288, 13.428], [2.505, 9.305, 12.009], [7.672, 0.173, 7.398], [2.322, 0.369, 14.14], [0.144, 10.117, 7.605], [0.609, 8.67, 5.437], [5.844, 3.1, 6.736], [0.024, 8.908, 8.686], [0.727, 7.261, 6.238], [7.322, 1.73, 5.212], [9.674, 6.709, 11.939], [4.319, 4.908, 21.151], [2.473, 4.934, 10.006], [1.306, 0.767, 5.68], [0.179, 10.134, 5.975], [5.73, 9.952, 13.405], [0.671, 2.4, 7.653], [8.34, 7.116, 12.668], [3.73, 6.478, 6.504], [7.495, 7.1, 5.478], [4.828, 0.918, 9.586], [7.357, 3.101, 6.118], [9.753, 5.9, 21.104], [4.764, 7.388, 20.028], [7.277, 7.075, 24.36], [2.662, 3.377, 21.002], [0.295, 9.501, 13.996], [8.424, 1.826, 24.788], [4.411, 1.974, 21.164], [8.751, 3.577, 22.975], [9.99, 2.641, 17.746], [10.107, 0.366, 19.34], [3.174, 5.322, 24.785], [0.777, 3.573, 22.782], [0.738, 8.825, 24.74], [1.02, 10.364, 20.704], [10.411, 0.791, 17.27], [8.426, 8.824, 24.788], [7.363, 3.408, 20.931], [6.025, 3.578, 22.775], [3.519, 8.371, 18.999], [5.383, 5.514, 19.654], [0.944, 6.792, 20.463], [7.277, 3.575, 24.361], [3.18, 8.829, 24.784], [5.984, 8.827, 24.729], [4.616, 8.828, 23.255], [1.902, 1.22, 17.657], [9.868, 8.826, 23.266], [3.179, 1.826, 24.784], [1.95, 6.983, 18.473], [3.496, 3.575, 22.967], [8.028, 1.564, 21.085], [1.52, 1.763, 20.932], [2.066, 8.634, 20.485], [3.5, 7.076, 22.975], [8.908, 3.793, 19.668], [4.616, 1.827, 23.254], [7.28, 0.074, 24.361], [0.735, 1.827, 24.743], [9.868, 1.826, 23.267], [2.03, 3.574, 24.365], [4.977, 1.472, 19.301], [7.16, 6.484, 18.547], [8.749, 7.079, 22.97], [5.98, 5.326, 24.732], [2.03, 7.075, 24.365], [6.026, 7.074, 22.773], [0.779, 7.078, 22.781], [7.02, 5.442, 20.951], [3.5, 0.078, 22.968], [6.035, 3.392, 19.488], [9.897, 7.49, 19.109], [2.034, 0.075, 24.366], [9.963, 9.104, 21.182], [8.141, 6.966, 20.338], [3.193, 2.886, 19.06], [3.913, 10.28, 19.237], [6.712, 0.516, 18.779], [0.732, 5.33, 24.733], [8.367, 9.096, 18.158], [8.422, 5.328, 24.784], [4.613, 5.325, 23.257], [7.628, 6.119, 16.501], [5.984, 1.828, 24.728], [1.795, 5.072, 20.528], [4.583, 7.826, 17.208], [1.743, 5.446, 17.14], [7.389, 8.709, 20.763], [8.752, 0.075, 22.975], [0.778, 0.074, 22.785], [6.027, 0.075, 22.775], [8.227, 10.34, 20.1], [9.864, 5.329, 23.26], [4.418, 6.363, 16.741], [0.072, 4.963, 18.204], [9.413, 3.947, 18.243], [2.627, 8.647, 13.936], [3.169, 6.286, 15.858], [4.322, 1.842, 17.28], [0.279, 9.191, 17.367], [2.912, 2.359, 17.606], [5.655, 5.722, 16.152], [0.788, 0.422, 14.108], [10.075, 5.028, 14.418], [6.417, 8.656, 12.76], [8.665, 5.296, 14.87], [10.282, 3.512, 14.152], [3.833, 4.383, 12.158], [4.05, 5.474, 17.987], [8.296, 4.365, 17.301], [4.476, 9.419, 14.28], [6.644, 0.216, 14.542], [10.329, 5.623, 13.004], [0.316, 1.154, 15.359], [9.644, 8.277, 17.794], [2.378, 3.54, 16.803], [0.272, 1.288, 12.885], [9.303, 7.293, 16.703], [6.878, 10.101, 16.541], [7.122, 7.531, 15.03]]}, "structure_after_r2SCAN": {"cell_angstrom": [10.5, 10.5, 30.0], "elements": "O O O O Si O Si O O O O O Si O O Si Si Si O Si Si O O O Si O Si O O Si O O O Si O O O O O Si Si O O Si O O O O O Si Si O O O O O O Si Si O Si O O O Si Si O O Si O O Si O O Hf Hf O O O O O O O O O Hf Hf O Hf O Hf Hf Hf Hf O O Hf O Hf O O O O O O O O Hf Hf O Hf Hf Hf O O O Hf O O O O O O Hf O Hf O O O O O O Hf Hf O O O Hf O O O O Hf Hf P O P Po O O O P O P P O O O O O O O O O O P O O O Po O", "tags": "101100001101111010111001000011101101111100010001011101000000111001010010112112121122211212111222212212111212222211222221211211111212212111122212111111111111111111111111111", "positions_angstrom": [[2.375, 7.486, 10.059], [8.443, 6.073, 7.753], [5.909, 5.845, 12.92], [5.255, 0.224, 11.907], [9.724, 2.888, 8.234], [2.887, 0.908, 7.939], [4.263, 3.494, 6.907], [10.034, 6.24, 5.743], [0.698, 9.355, 10.054], [7.992, -0.022, 16.418], [4.219, 4.968, 6.24], [9.084, 6.284, 10.409], [3.565, 1.795, 9.141], [4.575, 6.208, 10.639], [0.394, 7.438, 11.818], [7.697, 0.242, 5.764], [-0.058, 2.709, 12.603], [8.454, 5.959, 6.12], [6.9, 1.868, 10.831], [2.572, 3.739, 11.16], [4.407, 5.801, 12.231], [3.634, 6.554, 8.102], [2.22, 6.694, 5.937], [9.085, 2.955, 11.777], [1.938, 1.7, 6.852], [7.77, 4.581, 5.53], [6.352, 8.117, 6.024], [4.83, 7.526, 5.88], [7.682, 4.187, 9.785], [5.994, 0.574, 10.508], [0.111, 5.352, 15.342], [3.028, 2.708, 6.151], [8.91, 8.767, 8.874], [8.742, 5.308, 9.176], [8.655, 2.882, 7.047], [9.124, 1.964, 9.413], [3.419, 6.786, 13.027], [1.184, 3.502, 11.972], [2.825, 2.258, 10.506], [8.167, 2.76, 10.466], [7.491, 9.409, 8.407], [9.236, 10.458, 5.321], [0.541, 7.594, 7.838], [1.476, 8.345, 11.037], [6.641, 9.567, 5.292], [3.904, 3.24, 8.499], [10.012, 4.357, 8.869], [6.814, 9.876, 9.809], [6.643, 8.289, 7.607], [3.282, 6.238, 9.65], [6.765, 7.184, 13.294], [2.406, 9.167, 12.067], [7.672, 0.173, 7.398], [2.028, 0.115, 14.413], [0.144, 10.117, 7.605], [0.609, 8.67, 5.437], [5.844, 3.1, 6.736], [0.024, 8.908, 8.686], [0.727, 7.261, 6.238], [7.322, 1.73, 5.212], [9.511, 6.646, 11.924], [3.666, 4.336, 20.971], [2.412, 4.892, 10.007], [1.306, 0.767, 5.68], [0.179, 10.134, 5.975], [5.488, 9.744, 13.142], [0.671, 2.4, 7.653], [8.262, 7.243, 12.707], [3.73, 6.478, 6.504], [7.495, 7.1, 5.478], [4.867, 0.943, 9.446], [7.357, 3.101, 6.118], [9.135, 5.299, 20.956], [4.266, 6.791, 19.832], [6.611, 6.472, 24.186], [2.006, 2.806, 20.829], [0.156, 9.239, 13.697], [7.759, 1.223, 24.614], [3.742, 1.394, 20.997], [8.085, 2.974, 22.801], [9.37, 2.017, 17.675], [9.555, -0.278, 19.2], [2.508, 4.719, 24.612], [0.111, 2.97, 22.608], [0.072, 8.222, 24.567], [0.469, 9.759, 20.572], [9.876, 0.196, 17.166], [7.76, 8.221, 24.614], [6.837, 2.802, 20.774], [5.36, 2.975, 22.602], [2.972, 7.794, 18.89], [4.792, 4.87, 19.517], [0.33, 6.252, 20.378], [6.611, 2.973, 24.188], [2.514, 8.226, 24.61], [5.318, 8.224, 24.555], [3.95, 8.225, 23.081], [1.34, 0.711, 17.464], [9.202, 8.223, 23.092], [2.514, 1.223, 24.61], [1.432, 6.409, 18.35], [2.83, 2.973, 22.793], [7.901, 1.123, 21.043], [0.952, 1.153, 20.754], [1.536, 8.029, 20.391], [2.835, 6.473, 22.801], [8.24, 3.371, 19.414], [3.95, 1.225, 23.081], [6.614, -0.529, 24.187], [0.07, 1.224, 24.569], [9.202, 1.224, 23.093], [1.364, 2.971, 24.191], [4.375, 0.892, 19.174], [6.611, 5.835, 18.358], [8.083, 6.476, 22.796], [5.314, 4.724, 24.558], [1.364, 6.473, 24.192], [5.361, 6.471, 22.6], [0.113, 6.476, 22.607], [6.416, 4.824, 20.809], [2.834, -0.525, 22.794], [5.446, 2.798, 19.378], [9.319, 6.886, 18.97], [1.369, -0.528, 24.193], [9.432, 8.43, 21.028], [7.55, 6.367, 20.23], [2.542, 2.434, 18.869], [3.27, 9.712, 19.056], [6.138, 0.047, 19.098], [0.066, 4.727, 24.559], [7.735, 8.502, 18.057], [7.756, 4.725, 24.611], [3.948, 4.722, 23.083], [7.101, 5.545, 16.407], [5.318, 1.226, 24.554], [1.146, 4.525, 20.384], [3.982, 7.408, 17.008], [1.244, 4.938, 17.0], [6.855, 8.11, 20.683], [8.087, -0.527, 22.802], [0.112, -0.528, 22.612], [5.362, -0.528, 22.601], [7.678, 9.792, 20.093], [9.198, 4.726, 23.087], [3.893, 5.95, 16.506], [-0.476, 4.362, 17.942], [8.842, 3.38, 18.026], [2.469, 8.484, 13.953], [2.623, 5.817, 15.671], [3.758, 1.321, 17.149], [-0.322, 8.595, 17.225], [2.351, 1.853, 17.429], [5.161, 5.508, 15.786], [0.525, 0.159, 14.069], [9.649, 4.798, 14.305], [6.02, 8.373, 12.5], [8.188, 4.973, 14.642], [10.075, 3.311, 14.096], [3.751, 4.277, 12.164], [3.65, 4.964, 17.702], [7.779, 3.765, 16.986], [4.301, 9.371, 14.182], [6.582, -0.169, 14.205], [9.952, 5.406, 12.905], [-0.278, 0.708, 15.223], [9.019, 7.723, 17.7], [1.848, 3.024, 16.576], [0.292, 1.141, 12.837], [8.704, 6.728, 16.598], [6.45, 9.406, 16.009], [6.792, 7.509, 14.945]]}, "run_times": ["melt and quench of 2 cells with the learned potential PET-MAD, 64 runs (171 atoms): 2,550 to 6,141 s each on 4 vCPUs (AMD EPYC, Intel Xeon).", "r²SCAN relaxation, 126 runs (171 atoms): 370 to 3,231 s each on 16 vCPUs (AMD EPYC, Intel Xeon).", "HSE06 single point, 4 runs (171 atoms): 713 to 1,000 s each on 16 vCPUs (AMD EPYC)."]}